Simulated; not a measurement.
{"formula": "Cs4K2CuSi2O8", "space_group": "P4_2/mnm", "property": "band gap and magnetic moments under pressure", "method": {"name": "r²SCAN, from cells of slightly less and more volume with the shape and atoms relaxed, at 0 K", "program": "dft", "known_error": "In our tests of r²SCAN on nine mostly stiff crystals without moments, the gap's dE/d ln V was on average 1.0 eV from the measured one and its dE/dP 7 meV per GPa, though a soft crystal's error per GPa can be many times that, and those tests say nothing of a magnet's slopes."}, "notes": ["The remaining notes are on the crystal's structure and ground state.", "r²SCAN can choose the wrong magnetic order, or give one to a crystal that really has none."], "caution": "Some of these results are doubtful; see the notes after them.", "structure": {"cell": {"a": 10.468, "c": 6.105}, "sites": [["Cs", "8i", 0.1382, 0.6143, 0], ["K", "4f", 0.3973, 0.3973, 0], ["Cu", "2a", 0, 0, 0], ["Si", "4f", 0.1756, 0.1756, 0], ["O", "8i", 0.1477, 0.3285, 0], ["O", "8j", 0.1015, 0.1015, 0.207]], "relaxed_in": "r²SCAN", "starting_structure": "a measured one from the Crystallography Open Database"}, "values": {"gap_slope_with_pressure_meV_per_GPa": 7.7, "gap_slope_with_log_volume_eV": -0.32, "least_direct_gap_slope_with_log_volume_eV": -0.7, "log_moment_slope_with_log_volume": 0.03, "hydrostatic_bulk_modulus_GPa": 41.0}, "ground_state": {"method": "r²SCAN", "program": "dft", "energy_above_hull_meV_per_atom": 0, "band_gap_eV": 1.6, "magnetic_order": "ferromagnetic", "kind_of_order_is_decided_in_this_method": false}, "notes_on_the_results": {"notes": ["With 2% less and more volume (steps of 0.02 in ln V), and the shape and atoms relaxed, in the same magnetic order, the pressure changes by +0.86 and −0.78 GPa, which is a bulk modulus of 41.0 GPa. Each 1% of volume changes a by 0.35% and c by 0.29%.", "The r²SCAN gap changes by +6 meV when squeezed and by −6 meV when stretched, so dE/d ln V is −0.32 eV and dE/dP is 7.7 meV per GPa.", "The least direct gap changes by +13 meV when squeezed and by −15 meV when stretched, so its dE/d ln V is −0.70 eV and its dE/dP is 17.1 meV per GPa.", "The integral of the spin density's size, which is 0.07 μB per atom, changes by −0.07% when squeezed and by +0.06% when stretched, so d ln m/d ln V is 0.03. The net moment doesn't change.", "A slope of under 1 eV in the volume is within the method's error, so even its sign is unsure.", "The remaining notes are on the crystal's structure and ground state.", "The magnetic order is undecided, since the lowest states are too close to rank with confidence.", "The gap depends on the order: in r²SCAN and on the same k-points, another state, with opposed spins and no net moment, has a gap that is 0.07 eV wider.", "Without a U, the gap in r²SCAN of a compound with moments on an open d shell can be several times too narrow."]}, "run_times": {"this_property": ["r²SCAN relaxation in a fixed cell, 5 runs (34 atoms, 54 k-points, spin-polarised): from 28 s (1 step) to 60 s (5 steps) on 16 vCPUs (AMD EPYC), summing to 3.5 min.", "r²SCAN single point with band energies, 3 runs (34 atoms, 54 k-points, bands at 44 k-points, spin-polarised): 37 to 47 s each on 16 vCPUs (AMD EPYC), summing to 2.1 min.", "Together these used 90 vCPU-minutes."]}}